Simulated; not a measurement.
{"material": "ZrO2 with Bi on 18.8% of the cation sites and compensating vacancies on 4.69% of the O sites, stress-free", "wanted": "its permittivity, stiffness and piezoelectric constants", "series": ["ZrO2 with 6 X on cation sites and 3 anion vacancies, in a cell of 32 formula units, stress-free: the element X changes", "ZrO2 with 2n Bi on cation sites and n anion vacancies, in a cell of 32 formula units, stress-free: the number n changes"], "method": "Plane-wave PAW DFT in our DFT code, at 0 K, in a neutral periodic cell of 32 formula units, Zr26Bi6O61, with a smooth cutoff centred at 570 eV (510 in HSE06). Structures were searched with the learned potential PET-MAD, and relaxed on the forces of r²SCAN+rVV10. The cations are in one fixed quasi-random arrangement. Vacancies and guest anions are on the lowest sites that a search of each stress-free phase found. The search for the tetragonal phase leans against forms in which Hf and Zr lose their eighth bond, so such a form can lie lower. The cell's edges are relaxed and its angles held, but for the monoclinic one. Values in r²SCAN, PBEsol, LDA and HSE06 are each relaxed again in that functional, on its own lattice. Gaps are between the last filled and the first empty level on four k-points that include Γ, after a search for lower electronic states. Optical permittivities and Born charges are by perturbation theory, on k-points that our DFT code refines. The ions' harmonic response, the stiffness and the Berry phases are by finite differences on the k-point (¼, ¼, ¼), and in HSE06 on those four points.", "definitions": "Permittivities are relative and at fixed strain, stiffnesses are at fixed field, and piezoelectric constants are the proper ones. All are those of one domain, with no part from moving walls, hopping defects or a change of phase. Axes 1, 2 and 3 are x, y and z, which lie along or near each cell's a, b and c. In the polar phase a is the long axis, and c points along the polarisation as counted from the fluorite structure. The tetragonal phase has a cell like the fluorite's, and its fourfold axis is that of its largest shift, which is usually a. d33f is along c, with the plane across it clamped. A mean is a third of the trace. The effective polar frequency is that at which one vibration with all the Born charges' strength would give the ions' part of the permittivity. The shifts are means along axis 3, for a field or a strain along it, and linearity is tested only there. Coordinations are Hoppe's effective ones.", "known_errors": ["Mean errors of r²SCAN+rVV10 against measurements at room temperature, with marks that were set beforehand: monoclinic and polar fluorites' static permittivity, 17% on 4 values (mark 25%); bulk yttria-stabilised zirconia's static permittivity, 21% on 4 values (mark 20%) and 44% on 1 change with doping, which misses; doped tetragonal and cubic films' static permittivity, 41% on 6 values (mark 25%), which misses; yttria-stabilised zirconia's optical permittivity, 9% on 1 value (mark 10%).", "For HfO2 and its alloys alone, the sizes were off by these amounts: static permittivity −31 to +145% (8 values).", "For ZrO2 and its alloys alone, the sizes were off by these amounts: static permittivity −11 to +27% (6 values); optical permittivity +9% (1 value).", "Laboratories differ by up to about half on these permittivities. Stiffnesses, piezoelectric constants, strained films and uncompensated vacancies weren't checked against measurements.", "Against denser k-meshes, in one or two doped cells, the semilocal permittivities, stiffnesses and e33 moved by 0.2% at most, and the shears' e by under 2%, but the one k-point splits tetragonal HfO2's two equal principal values by up to 6%.", "In 16 polar cells VASP, along our DFT code's patterns of shifts, differed on average by 2.9% in the ions' part of ε33, 3.7% in e33 and 0.6% in C33.", "In 3 doped hafnias, the standard deviation between two or three quasi-random arrangements was 0 to 2% in the monoclinic phase's mean static permittivity, 1 to 5% in the polar one's, 18 to 39% in the tetragonal one's and 7 to 43% in e33.", "In 5 doped zirconias, the standard deviation between two or three quasi-random arrangements was 0 to 1% in the monoclinic phase's mean static permittivity, 1 to 10% in the polar one's, 2 to 7% in the tetragonal one's and 3 to 32% in e33."], "doubts": ["Some of these results are doubtful; see the notes after them."], "phases": {"polar orthorhombic (Pca2₁)": {"mean_static_permittivity": {"r²SCAN+rVV10": 29.0, "r²SCAN": 30.3, "PBEsol": 32.0, "LDA": 28.5, "HSE06": 30.5}, "static_permittivity_11_22_33": {"r²SCAN+rVV10": [24.9, 29.5, 32.7], "r²SCAN": [25.7, 31.2, 34.0], "PBEsol": [26.8, 32.6, 36.5], "LDA": [25.1, 28.6, 31.9], "HSE06": [25.2, 31.8, 34.5]}, "mean_optical_permittivity": {"r²SCAN+rVV10": 5.29, "r²SCAN": 5.25, "PBEsol": 5.8, "LDA": 5.8, "HSE06": 4.87}, "e33_C_per_m2": {"r²SCAN+rVV10": -1.19, "r²SCAN": -0.92, "PBEsol": -1.06, "LDA": -1.24, "HSE06": -0.95}, "e31_C_per_m2": {"r²SCAN+rVV10": -1.85, "r²SCAN": -1.99, "PBEsol": -1.72, "LDA": -1.35, "HSE06": -2.23}, "e32_C_per_m2": {"r²SCAN+rVV10": -2.09, "r²SCAN": -2.06, "PBEsol": -2.48, "LDA": -1.69, "HSE06": -2.55}, "e15_C_per_m2": {"r²SCAN+rVV10": -0.43, "r²SCAN": -0.39, "PBEsol": -0.32, "LDA": -0.32, "HSE06": -0.38}, "e24_C_per_m2": {"r²SCAN+rVV10": 0.47, "r²SCAN": 0.38, "PBEsol": 0.45, "LDA": 0.62, "HSE06": 0.05}, "d33_pm_per_V": {"r²SCAN+rVV10": 0.1, "r²SCAN": 1.9, "PBEsol": 5.7, "LDA": -1.6, "HSE06": 7.0}, "d31_pm_per_V": {"r²SCAN+rVV10": -4.3, "r²SCAN": -5.3, "PBEsol": -0.1, "LDA": -2.5, "HSE06": -4.5}, "d32_pm_per_V": {"r²SCAN+rVV10": -11.3, "r²SCAN": -9.0, "PBEsol": -28.1, "LDA": -5.6, "HSE06": -22.1}, "d15_pm_per_V": {"r²SCAN+rVV10": -15.6, "r²SCAN": -10.9, "PBEsol": -19.5, "LDA": -7.5, "HSE06": -16.0}, "d24_pm_per_V": {"r²SCAN+rVV10": 5.9, "r²SCAN": 5.0, "PBEsol": 2.9, "LDA": 8.9, "HSE06": -7.3}, "d33f_pm_per_V": {"r²SCAN+rVV10": -4.87, "r²SCAN": -2.9, "PBEsol": -4.33, "LDA": -4.49, "HSE06": -2.54}, "C11_C22_C33_GPa": {"r²SCAN+rVV10": [274, 270, 301], "r²SCAN": [254, 268, 302], "PBEsol": [267, 250, 292], "LDA": [300, 296, 305], "HSE06": [239, 248, 307]}, "C23_C13_C12_GPa": {"r²SCAN+rVV10": [108, 86, 100], "r²SCAN": [112, 81, 96], "PBEsol": [110, 89, 101], "LDA": [118, 101, 118], "HSE06": [110, 72, 85]}, "C44_C55_C66_GPa": {"r²SCAN+rVV10": [71, 33, 84], "r²SCAN": [67, 39, 79], "PBEsol": [64, 25, 76], "LDA": [70, 45, 85], "HSE06": [64, 33, 76]}, "Hill_bulk_and_shear_moduli_GPa": {"r²SCAN+rVV10": [154, 67], "r²SCAN": [154, 68], "PBEsol": [148, 54], "LDA": [173, 74], "HSE06": [142, 59]}, "gap_eV": {"r²SCAN+rVV10": 2.86, "r²SCAN": 2.93, "PBEsol": 2.47, "LDA": 2.4, "HSE06": 3.68}, "lattice_constants_A": {"r²SCAN+rVV10": [5.363, 5.135, 5.161], "r²SCAN": [5.385, 5.151, 5.177], "PBEsol": [5.351, 5.132, 5.151], "LDA": [5.3, 5.088, 5.11], "HSE06": [5.373, 5.141, 5.163]}, "what_explains_them_in_r²SCAN+rVV10": {"volume_per_cation_site_A3": 35.53, "density_g_per_cm3": 6.721, "by_element": {"Bi": {"coordination": 5.3, "bond_A": 2.285, "bader_charge_e": 1.96, "mean_born_charge_e": 4.5, "shift_against_O_pm_per_MV_per_cm": 1.48, "shift_against_O_pm_per_percent_of_strain": -1.76}, "Zr": {"coordination": 6.4, "bond_A": 2.136, "bader_charge_e": 2.68, "mean_born_charge_e": 5.42, "shift_against_O_pm_per_MV_per_cm": 1.16, "shift_against_O_pm_per_percent_of_strain": -0.88}, "O": {"coordination": 3.2, "bond_A": 2.15, "bader_charge_e": -1.33, "mean_born_charge_e": -2.75}}, "largest_shear_stress_that_the_held_shape_leaves_GPa": 1.0, "anions'_mean_polar_shift_A": 0.247, "vacancies'_and_guest_anions'_sites": [{"what": "anion vacancy", "bonded_sites": ["Bi", "Bi", "Zr"], "nearest_dopant_A": 2.1, "nearest_vacancy_A": 5.4}, {"what": "anion vacancy", "bonded_sites": ["Bi", "Bi", "Zr", "Zr"], "nearest_dopant_A": 2.2, "nearest_vacancy_A": 5.4}, {"what": "anion vacancy", "bonded_sites": ["Bi", "Zr", "Zr"], "nearest_dopant_A": 2.1, "nearest_vacancy_A": 5.4}], "effective_polar_frequency_per_cm": 272, "ions'_part_of_the_permittivity_33": {"linear": 27.4, "between fields of ±1 MV/cm": 27.5}, "with_the_ions_clamped": {"e33_C_per_m2": 0.62, "C33_GPa": 371}, "ions'_part_of_e33_C_per_m2": {"linear": -1.81, "between strains of ±0.5%": -1.81}}}, "tetragonal (P4₂/nmc)": {"mean_static_permittivity": {"r²SCAN+rVV10": 41.9, "r²SCAN": 44.3, "PBEsol": 42.9, "LDA": 43.0, "HSE06": 45.9}, "static_permittivity's_principal_values": {"r²SCAN+rVV10": [32.2, 39.0, 54.6], "r²SCAN": [31.2, 46.6, 55.1], "PBEsol": [32.3, 44.2, 52.2], "LDA": [38.0, 43.8, 47.3], "HSE06": [39.9, 47.7, 50.2]}, "mean_optical_permittivity": {"r²SCAN+rVV10": 5.38, "r²SCAN": 5.31, "PBEsol": 5.9, "LDA": 5.91, "HSE06": 4.93}, "gap_eV": {"r²SCAN+rVV10": 3.34, "r²SCAN": 3.39, "PBEsol": 3.08, "LDA": 2.95, "HSE06": 4.46}, "lattice_constants_A": {"r²SCAN+rVV10": [5.218, 5.178, 5.156], "r²SCAN": [5.264, 5.185, 5.178], "PBEsol": [5.215, 5.155, 5.162], "LDA": [5.144, 5.133, 5.107], "HSE06": [5.251, 5.163, 5.18]}, "share_of_Hf_and_Zr_with_eight_bonds_of_those_that_vacancies_allow": {"r²SCAN+rVV10": 0.86, "r²SCAN": 0.43, "PBEsol": 0.62, "LDA": 0.8, "HSE06": 0.43}, "no_value": {"r²SCAN+rVV10": "It's unstable against some strain, so nothing that rests on its stiffness is given."}, "what_explains_them_in_r²SCAN+rVV10": {"volume_per_cation_site_A3": 34.83, "density_g_per_cm3": 6.856, "by_element": {"Bi": {"coordination": 5.8, "bond_A": 2.299, "bader_charge_e": 1.99, "mean_born_charge_e": 4.61, "shift_against_O_pm_per_MV_per_cm": 2.09}, "Zr": {"coordination": 6.6, "bond_A": 2.154, "bader_charge_e": 2.69, "mean_born_charge_e": 5.5, "shift_against_O_pm_per_MV_per_cm": 2.02}, "O": {"coordination": 3.3, "bond_A": 2.17, "bader_charge_e": -1.34, "mean_born_charge_e": -2.8}}, "largest_shear_stress_that_the_held_shape_leaves_GPa": 0.3, "anions'_mean_tetragonal_shift_along_a_b_c_A": [0.21, 0.13, 0.04], "vacancies'_and_guest_anions'_sites": [{"what": "anion vacancy", "bonded_sites": ["Bi", "Bi", "Zr", "Zr"], "nearest_dopant_A": 2.1, "nearest_vacancy_A": 3.3}, {"what": "anion vacancy", "bonded_sites": ["Bi", "Zr", "Zr", "Zr"], "nearest_dopant_A": 2.1, "nearest_vacancy_A": 3.3}, {"what": "anion vacancy", "bonded_sites": ["Bi", "Zr", "Zr", "Zr"], "nearest_dopant_A": 2.1, "nearest_vacancy_A": 6.6}], "effective_polar_frequency_per_cm": 222, "ions'_part_of_the_permittivity_33": {"linear": 48.1, "between fields of ±1 MV/cm": 48.5}}}, "monoclinic (P2₁/c)": {"mean_static_permittivity": {"r²SCAN+rVV10": 22.1, "r²SCAN": 22.6, "PBEsol": 22.9, "LDA": 21.7, "HSE06": 22.0}, "static_permittivity's_principal_values": {"r²SCAN+rVV10": [18.9, 23.5, 24.0], "r²SCAN": [19.5, 23.9, 24.3], "PBEsol": [19.9, 24.2, 24.7], "LDA": [18.8, 22.7, 23.5], "HSE06": [19.4, 23.1, 23.4]}, "mean_optical_permittivity": {"r²SCAN+rVV10": 5.18, "r²SCAN": 5.12, "PBEsol": 5.64, "LDA": 5.65, "HSE06": 4.74}, "Hill_bulk_and_shear_moduli_GPa": {"r²SCAN+rVV10": [138, 72]}, "gap_eV": {"r²SCAN+rVV10": 2.5, "r²SCAN": 2.57, "PBEsol": 2.14, "LDA": 2.1, "HSE06": 3.33}, "lattice_constants_A": {"r²SCAN+rVV10": [5.35, 5.208, 5.299], "r²SCAN": [5.393, 5.24, 5.294], "PBEsol": [5.362, 5.215, 5.278], "LDA": [5.304, 5.168, 5.245], "HSE06": [5.389, 5.242, 5.267]}, "what_explains_them_in_r²SCAN+rVV10": {"angles_deg": [90.0, 90.0, 98.9], "volume_per_cation_site_A3": 36.46, "density_g_per_cm3": 6.549, "by_element": {"Bi": {"coordination": 5.6, "bond_A": 2.273, "bader_charge_e": 1.95, "mean_born_charge_e": 4.45, "shift_against_O_pm_per_MV_per_cm": 0.79}, "Zr": {"coordination": 6.5, "bond_A": 2.144, "bader_charge_e": 2.67, "mean_born_charge_e": 5.33, "shift_against_O_pm_per_MV_per_cm": 0.66}, "O": {"coordination": 3.3, "bond_A": 2.16, "bader_charge_e": -1.33, "mean_born_charge_e": -2.71}}, "largest_shear_stress_that_the_held_shape_leaves_GPa": 0.6, "vacancies'_and_guest_anions'_sites": [{"what": "anion vacancy", "bonded_sites": ["Bi", "Bi", "Zr"], "nearest_dopant_A": 2.1, "nearest_vacancy_A": 2.8}, {"what": "anion vacancy", "bonded_sites": ["Bi", "Bi", "Zr"], "nearest_dopant_A": 2.1, "nearest_vacancy_A": 2.6}, {"what": "anion vacancy", "bonded_sites": ["Bi", "Bi", "Zr"], "nearest_dopant_A": 2.1, "nearest_vacancy_A": 2.6}], "effective_polar_frequency_per_cm": 316, "ions'_part_of_the_permittivity_33": {"linear": 18.2, "between fields of ±1 MV/cm": 18.3}}}}, "changes": {"from": "ZrO2, stress-free", "the polar phase's mean static permittivity": {"r²SCAN+rVV10": 4.0, "r²SCAN": 4.5, "PBEsol": 5.6, "LDA": 4.0, "HSE06": 5.7, "methods_agree_on_the_sign": "yes"}, "the polar phase's e33, in C/m²": {"r²SCAN+rVV10": 0.47, "r²SCAN": 0.56, "PBEsol": 0.5, "LDA": 0.54, "HSE06": 0.46, "methods_agree_on_the_sign": "yes"}, "the polar phase's d33 with its plane clamped, in pm/V": {"r²SCAN+rVV10": -0.44, "r²SCAN": 1.0, "PBEsol": -0.04, "LDA": 0.27, "HSE06": 1.02, "methods_agree_on_the_sign": "no"}, "the tetragonal phase's mean static permittivity": {"r²SCAN+rVV10": -6.8, "r²SCAN": -12.5, "PBEsol": -8.6, "LDA": 2.8, "HSE06": -6.4, "methods_agree_on_the_sign": "no"}, "the monoclinic phase's mean static permittivity": {"r²SCAN+rVV10": 2.3, "r²SCAN": 2.5, "PBEsol": 2.3, "LDA": 2.2, "HSE06": 2.8, "methods_agree_on_the_sign": "yes"}}, "r²SCAN+rVV10_structure_of_the_polar_phase": {"cell_A": [[10.727, 0.0, 0.0], [0.0, 10.27, 0.0], [0.0, 0.0, 10.321]], "fractional_positions": {"Bi": "0.9923 0.9949 0.9898; 0.7637 0.4923 0.7534; 0.5130 0.7525 0.7462; 0.4832 0.4934 0.4828; 0.5112 0.2527 0.2540; 0.2683 0.4892 0.7465", "Zr": "0.9864 0.9935 0.5024; 0.9990 0.7481 0.7297; 0.0195 0.7588 0.2510; 0.9936 0.4865 0.0026; 0.9777 0.4910 0.5020; 0.0133 0.2549 0.7525; 0.0152 0.2469 0.2436; 0.7603 0.9898 0.7544; 0.7668 0.9952 0.2562; 0.7407 0.7728 0.0157; 0.7367 0.7667 0.4981; 0.7758 0.5093 0.2358; 0.7335 0.2588 0.0049; 0.7349 0.2466 0.5127; 0.4853 0.9915 0.9986; 0.4835 0.9917 0.5033; 0.5190 0.7637 0.2493; 0.4881 0.4899 0.0062; 0.5114 0.2555 0.7557; 0.2637 0.9864 0.7470; 0.2678 0.9911 0.2544; 0.2409 0.7636 0.0124; 0.2331 0.7613 0.4975; 0.2593 0.5015 0.2354; 0.2389 0.2542 0.0047; 0.2242 0.2559 0.5006", "O": "0.8494 0.8259 0.8571; 0.8834 0.8657 0.6189; 0.8664 0.8621 0.3744; 0.8796 0.8482 0.1327; 0.9750 0.5804 0.8249; 0.8398 0.6174 0.5866; 0.9363 0.5969 0.3237; 0.8270 0.5943 0.0555; 0.8657 0.3487 0.8832; 0.8838 0.3592 0.6308; 0.8070 0.3921 0.3931; 0.8902 0.3607 0.1347; 0.9234 0.0884 0.8104; 0.8209 0.0934 0.5780; 0.9299 0.0978 0.3330; 0.8216 0.0958 0.0822; 0.6293 0.9015 0.8915; 0.6395 0.9034 0.6209; 0.6147 0.8922 0.3789; 0.6353 0.8972 0.1357; 0.5872 0.6592 0.5662; 0.6829 0.6602 0.3180; 0.5791 0.6617 0.0578; 0.6054 0.3740 0.8933; 0.6391 0.3755 0.6362; 0.6434 0.4009 0.1338; 0.6795 0.1545 0.8278; 0.5617 0.1585 0.5701; 0.6890 0.1553 0.3356; 0.5701 0.1548 0.0783; 0.3592 0.8619 0.8824; 0.3796 0.8575 0.6231; 0.3661 0.8484 0.3738; 0.3915 0.8548 0.1245; 0.4563 0.5641 0.8209; 0.3350 0.6039 0.5631; 0.4351 0.5897 0.2835; 0.3163 0.5886 0.0486; 0.3634 0.3385 0.8753; 0.3746 0.3496 0.6274; 0.3199 0.3785 0.3760; 0.3792 0.3591 0.1204; 0.4330 0.0838 0.8205; 0.3141 0.0891 0.5738; 0.4310 0.0753 0.3262; 0.3228 0.0896 0.0804; 0.1286 0.8210 0.8584; 0.1296 0.8909 0.6227; 0.1142 0.8912 0.3765; 0.1465 0.8828 0.1342; 0.0829 0.6473 0.5748; 0.1829 0.6566 0.3273; 0.0792 0.6478 0.0843; 0.1093 0.3661 0.8865; 0.1252 0.3844 0.6240; 0.0756 0.3724 0.3815; 0.1373 0.3890 0.1283; 0.1714 0.1298 0.8375; 0.0673 0.1523 0.5810; 0.1822 0.1509 0.3275; 0.0790 0.1573 0.0831"}}, "notes_on_the_results": {"doubts": ["Of two searches for the stress-free polar phase, before any neutral vacancy was added, the less distorted cell was kept, which lay 17% of the way to another phase or variant. The other, at 26%, was 4 meV per formula unit lower in r²SCAN+rVV10.", "The polar phase's softest strain has a modulus of 27 GPa in r²SCAN+rVV10, 34 GPa in r²SCAN, 15 GPa in PBEsol, 43 GPa in LDA and 20 GPa in HSE06, so the constants d that involve it are uncertain.", "In r²SCAN, PBEsol and HSE06 the tetragonal cell has distorted with the cell's own period, and only 43 to 62% of the Hf and Zr that could have eight bonds keep them. That can halve its permittivity. The other methods are in a less distorted form.", "In r²SCAN+rVV10 the tetragonal cell would deform if it were wholly free, so its permittivity is only that of a held cell. The other methods weren't tested for that."]}, "run_times": ["one phase's search with PET-MAD, and its r²SCAN+rVV10 relaxations in our DFT code, 6 runs (93 atoms): 1,068 to 6,643 s each on 8 vCPUs (AMD EPYC).", "r²SCAN+rVV10 relaxations and responses to fields and strains, for 3 phases, in our DFT code (93 atoms): 4,943 s on 16 vCPUs (AMD EPYC).", "the phases relaxed again in r²SCAN, in our DFT code, with steps from PET-MAD (93 atoms): 409 s on 8 vCPUs (AMD EPYC).", "r²SCAN relaxations and responses to fields and strains, for 3 phases, in our DFT code (93 atoms): 2,085 s on 16 vCPUs (AMD EPYC).", "the phases relaxed again in PBEsol, in our DFT code, with steps from PET-MAD (93 atoms): 288 s on 8 vCPUs (AMD EPYC).", "PBEsol relaxations and responses to fields and strains, for 3 phases, in our DFT code (93 atoms): 1,426 s on 16 vCPUs (AMD EPYC).", "the phases relaxed again in LDA, in our DFT code, with steps from PET-MAD (93 atoms): 204 s on 8 vCPUs (AMD EPYC).", "LDA relaxations and responses to fields and strains, for 3 phases, in our DFT code (93 atoms): 1,194 s on 16 vCPUs (AMD EPYC).", "HSE06 relaxations and responses to fields and strains, for 3 phases, in our DFT code (93 atoms): 441 s on one H200."]}